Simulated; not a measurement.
{"formula": "Rb2MnU3O11", "space_group": "R-3c", "property": "magnetic ground state among collinear orders", "method": {"name": "r²SCAN+U (U = 1.7 eV on Mn and 1 eV on uranium)", "program": "dft", "known_error": "On oxides and halides with a U in our tests, it told rightly whether a magnet has a net moment or is an antiferromagnet in 158 of 184, missed measured ordered moments by 0.3 μB on average, and gave an order to 10 of 11 that really have none."}, "notes": ["The moments are spins alone, and a site's is that within a sphere whose radius is about 0.4 of its atom's shortest bond.", "The values with spin–orbit coupling rest on a further run, with no atom moved and the spins started along c. All the others leave it out.", "In our tests on oxides of divalent Mn or Ni, the gap in r²SCAN with a U was mostly too narrow, by up to 1.8 eV.", "With spin–orbit coupling a gap in r²SCAN+U is usually too narrow, so it needn't be nearer the real one than the gap without."], "caution": "Some of these results are doubtful; see the notes after them.", "values": {"magnetic_order": "ferromagnetic", "kind_of_order_is_decided_in_this_method": true, "net_moment_μB_per_formula_unit": 5.0, "magnetisation_T": 0.23, "site_moments_μB": {"Mn": 4.28, "U": 0.05}, "with_spin_orbit": {"sizes_of_spin_moments_μB": {"Mn": 4.28}, "net_spin_moment_μB_per_formula_unit": 4.99}, "without_it_on_the_same_k_points": {"sizes_of_spin_moments_μB": {"Mn": 4.28}, "net_spin_moment_μB_per_formula_unit": 5.0}, "list_of_orders": [{"order": "parallel spins", "energy_meV_per_magnetic_atom": 0}, {"order": "spins opposed in 1/3 of the Mn–Mn pairs at 6.86 Å and 1/3 at 7.42 Å", "energy_meV_per_magnetic_atom": 1.0}, {"order": "spins opposed in 2/3 of the Mn–Mn pairs at 6.86 Å and 1/3 at 7.42 Å", "energy_meV_per_magnetic_atom": 1.0}, {"order": "spins opposed in none of the Mn–Mn pairs at 6.86 Å and half at 7.42 Å", "energy_meV_per_magnetic_atom": 1.5}]}, "structure": {"cell": {"a": 6.861, "c": 37.662}, "sites": [["Rb", "12c", 0, 0, 0.1729], ["Mn", "6b", 0, 0, 0], ["U", "18e", 0.3672, 0, 0.25], ["O", "12c", 0, 0, 0.0953], ["O", "18e", 0.7486, 0, 0.25], ["O", "36f", 0.0225, 0.2734, 0.5336]], "relaxed_in": "r²SCAN+U (U = 1.7 eV on Mn and 1 eV on uranium)", "starting_structure": "a measured one from the Crystallography Open Database"}, "ground_state": {"method": "r²SCAN+U", "program": "dft", "energy_above_hull_meV_per_atom": 0}, "notes_on_the_results": {"notes": ["By their coarse meshes of k-points, the list's energies can be several meV off.", "This is the lowest state found from seven collinear starts. The list's distances and energies, per Mn, are from rougher runs with fewer k-points, on the structure relaxed from parallel spins. With the full k-points, and relaxed only where that promised a gain, the best other state lies 1.1 meV per Mn higher. The list leaves out further states, from +1.6 up.", "The ground state's band edges weren't searched for again with spin–orbit coupling, so its gap with that may be too wide."]}}